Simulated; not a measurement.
{"formula": "TaGa2Al", "space_group": "I-4m2", "property": "Bader charges", "method": {"name": "r²SCAN, with Bader's analysis of the density", "program": "our DFT code", "known_error": "In our tests on over 100 crystals, our DFT code's and VASP's mean charges of an element differed by 0.01 e in the median, and by about 0.3 e at most, in perchlorates, where our DFT code's match a calculation with all the electrons."}, "notes": ["Sites are numbered by element in the order of the structure's list, and are given only where an element's atoms differ by 0.05 e or more.", "A Bader charge is not an oxidation state: in a salt it's usually smaller, and in an alloy it also counts how the atoms share the space.", "Our own script averages the atoms' charges, and gives any maximum of the density on a bond between two like atoms of a non-metal or metalloid to those atoms.", "Electrons between the atoms, as in an electride, count as an atom's unless the density has a maximum there.", "The values leave out spin–orbit coupling."], "values": {"mean_charges_e": {"Ta": 0.26, "Ga": -0.63, "Al": 0.99}, "charges_of_unlike_sites_e": {"Ga1": -0.48, "Ga2": -0.78}, "mean_basin_volumes_Å3": {"Ta": 17.9, "Ga": 17.0, "Al": 10.4}}, "structure": {"cell": {"a": 3.792, "c": 8.642}, "sites": [["Ta", "2a", 0, 0, 0], ["Ga", "2b", 0, 0, 0.5], ["Ga", "2c", 0, 0.5, 0.25], ["Al", "2d", 0, 0.5, 0.75]], "relaxed_in": "r²SCAN", "starting_structure": "a calculated one from the Alexandria database"}, "ground_state": {"method": "r²SCAN", "program": "our DFT code", "energy_above_hull_meV_per_atom": 0, "magnetic_order": "none"}, "run_times": {"this_property": ["Our DFT code, r²SCAN single point with Bader charges (4 atoms, 3,888 k-points): 28 s on 4 vCPUs (AMD EPYC)."]}}